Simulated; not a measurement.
{"formula": "La4MgZn2", "space_group": "R-3m", "property": "Bader charges", "method": {"name": "r²SCAN, with Bader's analysis of the density", "program": "our DFT code", "known_error": "In our tests on over 100 crystals, our DFT code's and VASP's mean charges of an element differed by 0.01 e in the median, and by about 0.3 e at most, in perchlorates, where our DFT code's match a calculation with all the electrons."}, "notes": ["Sites are numbered by element in the order of the structure's list, and are given only where an element's atoms differ by 0.05 e or more.", "A Bader charge is not an oxidation state: in a salt it's usually smaller, and in an alloy it also counts how the atoms share the space.", "Our own script averages the atoms' charges, and gives any maximum of the density on a bond between two like atoms of a non-metal or metalloid to those atoms.", "Electrons between the atoms, as in an electride, count as an atom's unless the density has a maximum there."], "caution": "The crystal's structure or ground state is in some doubt; see the notes after the results.", "structure": {"cell": {"a": 5.306, "c": 25.51}, "sites": [["La", "6c", 0, 0, 0.1344], ["La", "6c", 0, 0, 0.3876], ["Mg", "3a", 0, 0, 0], ["Zn", "6c", 0, 0, 0.2604]], "relaxed_in": "r²SCAN", "starting_structure": "a calculated one from the Alexandria database"}, "values": {"mean_charges_e": {"La": 0.8, "Mg": 0.27, "Zn": -1.74}, "charges_of_unlike_sites_e": {"La1": 0.65, "La2": 0.96}, "mean_basin_volumes_Å3": {"La": 30.5, "Mg": 19.1, "Zn": 33.1}}, "ground_state": {"method": "r²SCAN", "program": "our DFT code", "energy_above_hull_meV_per_atom": 76, "magnetic_order": "ferromagnetic", "kind_of_order_is_decided_in_this_method": false}, "notes_on_the_results": {"notes": ["The remaining notes are on the crystal's structure and ground state.", "The magnetic order is undecided, since the lowest states are too close to rank with confidence. DFT often gives a metal weak moments that the real one lacks, so this one's may not be real."]}, "run_times": {"this_property": ["Our DFT code, r²SCAN single point with Bader charges (7 atoms, 500 k-points, spin-polarised): 92 s on 4 vCPUs (Intel Xeon)."]}}